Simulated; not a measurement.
{"formula": "Ca2Zn5Al3", "space_group": "Ibam", "property": "orbital make-up of the electronic states", "method": {"name": "r²SCAN, with Löwdin's projections of the states", "program": "our DFT code", "known_error": "In our tests on 61 crystals, our DFT code and VASP agreed within 0.05 eV on a centre and 1 point on a share nine times in ten, but another choice of orbitals often changes a share by 10 to 60% of itself, and typically moves a centre by 0.1 eV, or by 0.3 for an early metal's d and 0.7 for a metal's p."}, "notes": ["Our DFT code projects the states on free atoms' orbitals, made orthogonal by Löwdin's method, and our own script averages over energy, so counts and shares are approximate.", "A shell's centre is the mean energy of the middle 80% of its filled states, over all its element's atoms, and its marks are the means around their 10% and 90% points. Its count includes its share of the bonds, so a formally empty shell has one too.", "In our tests against measurement (in arXiv:1505.05245 and arXiv:2007.11150), r²SCAN put the d states of Zn and Cd 1.6 to 3.2 eV too high.", "Energies are from the Fermi level, and states are counted down to −17 eV. A shell may have gaps between its marks, so its centre is a mean and needn't be a level. Weight in a distant band can pull a mark far out, and the centre too.", "Densities of states are of both spins, and are converged to about 5%, except beside narrow peaks and in dips. Those at the Fermi level are averaged over about 0.1 eV, so beside a steep edge they take in its tail.", "The rest of the states lies in shells that aren't named, such as most elements' outer s, or in no orbital, as between the atoms. Most metals' empty p shells aren't projected on, so their neighbours' counts and shares take in part of that weight.", "The empty d shell of Ca is projected on for the shares, and not for the counts.", "The d shell of Ca is wide enough to take in part of the neighbours' states, so its weight at the Fermi level can be too high."], "structure": {"cell": {"a": 10.879, "b": 11.868, "c": 5.933}, "sites": [["Ca", "8j", 0.2454, 0.1245, 0], ["Zn", "4a", 0, 0, 0.25], ["Zn", "8g", 0, 0.2608, 0.25], ["Zn", "8j", 0.1411, 0.3766, 0], ["Al", "4b", 0.5, 0, 0.25], ["Al", "8j", 0.129, 0.8706, 0]], "relaxed_in": "r²SCAN", "starting_structure": "a calculated one from the Alexandria database"}, "values": {"filled_shells": {"Zn 3d": {"electrons_per_atom": 10.0, "centre_eV": -7.51, "lower_mark_eV": -7.9, "upper_mark_eV": -7.1}, "Al 3p": {"electrons_per_atom": 3.3, "centre_eV": -2.52, "lower_mark_eV": -6.6, "upper_mark_eV": -0.5}}, "states_at_the_fermi_level_per_eV_per_atom": 0.36, "mean_states_per_eV_per_atom_in_ranges_from_the_fermi_level": {"−1.5 to 0 eV": 0.44, "−0.3 to 0 eV": 0.38, "0 to 0.3 eV": 0.36, "0 to 1.5 eV": 0.27}, "shares_at_the_fermi_level_percent": {"Al 3p": 43, "Ca 3d": 24, "Zn 3d": 2, "the rest": 31}, "states_at_the_fermi_level_per_eV_per_atom_of_its_element": {"Ca 3d": 0.44, "Zn 3d": 0.011, "Al 3p": 0.52}}, "ground_state": {"method": "r²SCAN", "program": "our DFT code", "energy_above_hull_meV_per_atom": 49, "magnetic_order": "none"}, "notes_on_the_results": {"notes": ["Within 1.5 eV of the Fermi level the density of states, per eV and atom and averaged over about 0.1 eV, is highest (0.53) at −0.85 eV. It stays above half of that from −2.73 to +0.93 eV, which reaches beyond those 1.5 eV. Within 1.5 eV of the Fermi level it is lowest (0.16) at +1.25 eV."]}, "run_times": {"this_property": ["Our DFT code, r²SCAN single point with density of states, 2 runs (20 atoms, 7×7×7 k-mesh, 13×13×13 k-mesh for the density of states): 2.1 to 2.5 min each on 16 vCPUs (Intel Xeon).", "Of these, the runs added for the analysis of the shells (methods run: r²SCAN) used 40 vCPU-minutes.", "Of these, the runs added for the analysis of the Fermi level (methods run: r²SCAN) used 34 vCPU-minutes.", "A calculation may also rest on runs that weren't added for it."]}}